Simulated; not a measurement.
{"formula": "La2AgZn4Si3", "space_group": "P-4m2", "property": "plasma frequency and Fermi velocity", "method": {"name": "r²SCAN", "program": "The DFT code and BoltzTraP2 26.3.1", "known_error": "In our tests on 28 metals, its plasma frequencies missed the measured ones by 13% in the median and were mostly too high, most of all in the magnets Fe and FeSn, at 1.7 and 2.6 times the measured."}, "notes": ["BoltzTraP2 interpolated the bands from 276 irreducible k-points. The sums over the Fermi surface are at 300 K, without spin–orbit coupling. The plasma frequency is Drude's, unscreened. All electrons are taken to have one mean free path λ, which isn't calculated. Correlations that make electrons heavier are left out."], "structure": {"cell": {"a": 4.262, "c": 10.445}, "sites": [["La", "2g", 0, 0.5, 0.2556], ["Ag", "1a", 0, 0, 0], ["Zn", "1c", 0.5, 0.5, 0.5], ["Zn", "1d", 0, 0, 0.5], ["Zn", "2g", 0, 0.5, 0.8657], ["Si", "1b", 0.5, 0.5, 0], ["Si", "2g", 0, 0.5, 0.6332]], "relaxed_in": "r²SCAN", "starting_structure": "a calculated one from the Alexandria database"}, "values": {"plasma_frequency_eV": 2.82, "rms_fermi_velocity_1e5_m_per_s": 4.74, "resistivity_times_mean_free_path_1e-16_ohm_m2": 34.2, "lowest_plasma_frequency_eV": 1.41, "highest_plasma_frequency_eV": 3.3, "resistivity_times_mean_free_path_along_best_axis_1e-16_ohm_m2": 26.3, "resistivity_times_mean_free_path_along_worst_axis_1e-16_ohm_m2": 85.7}, "ground_state": {"method": "r²SCAN", "program": "dft", "energy_above_hull_meV_per_atom": 42, "magnetic_order": "none"}, "notes_on_the_results": {"notes": ["The plasma frequency is 3.30 eV in the ab plane and 1.41 along c, with a root mean square of 2.82. On their own k-mesh, these sums have 0.26 states per eV and atom at the Fermi level.", "The resistivity times λ is 26.3 × 10⁻¹⁶ Ω m² in the ab plane and 85.7 along c, with a harmonic mean of 34.2."]}, "run_times": {"this_property": ["r²SCAN single point with band energies (10 atoms, 256 k-points, bands at 50 k-points): 25 s on 4 vCPUs (AMD EPYC).", "r²SCAN single point with band energies, 4 runs (10 atoms, 256 k-points): from 12 s (bands at 126 k-points) to 21 s (bands at 320 k-points) on 16 vCPUs (AMD EPYC), summing to 64 s.", "BoltzTraP2, band interpolation and Boltzmann transport, 3 runs (10 atoms, 4 bands): from 4 s (50 irreducible k-points) to 5 s (276 irreducible k-points) on 4 vCPUs (AMD EPYC), summing to 13 s.", "Together these used 20 vCPU-minutes."]}}